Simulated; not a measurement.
{"formula": "Li2Pd(OH)6·2H2O", "space_group": "P2_1/c", "property": "spin–orbit splittings at the band edges", "method": {"name": "r²SCAN with spin–orbit coupling", "program": "dft", "known_error": "In our tests on 11 semiconductors with no atom heavier than tellurium, r²SCAN's split-off energies were typically 5% under the measured ones (in Carrier and Wei, arXiv:cond-mat/0403409), while its gaps are usually too narrow, and its spin splittings have had only one test against measurement (Sakano et al., arXiv:1205.3005)."}, "notes": ["The bands, and so the gap, were made self-consistent with spin–orbit coupling, with no atom moved.", "The crystal has an inversion, which with time reversal keeps every level twofold, so no band's spins are split.", "Coordinates of k are in the reciprocal axes of the conventional cell.", "The remaining notes are on the crystal's structure and ground state.", "In our tests on compounds of Rh, Ir, Pd, Pt or Au with oxygen or a halogen, the gap in r²SCAN+rVV10 was typically 30 to 50% narrower than HSE06's, which may itself be too wide."], "values": {"r²SCAN_gap_without_the_coupling_eV": 2.58, "r²SCAN_gap_with_the_coupling_eV": 2.58, "valence_top_at": "zone-boundary point k = (0, 0.5, 0.5)", "conduction_bottom_at": "zone-boundary point k = (0.5, 0, 0)", "valence_spin_splitting_meV": 0, "valence_spin_splitting_coefficient_α_eV_Å": 0, "conduction_spin_splitting_meV": 0, "conduction_spin_splitting_coefficient_α_eV_Å": 0}, "structure": {"cell": {"a": 5.887, "b": 10.23, "c": 5.875, "beta": 117.98}, "sites": [["Li", "4e", 0.3233, 0.061, 0.6549], ["Pd", "2a", 0, 0, 0], ["O", "4e", 0.0881, 0.1176, 0.7804], ["O", "4e", 0.2004, 0.1159, 0.3033], ["O", "4e", 0.3219, 0.6029, 0.6063], ["O", "4e", 0.3505, 0.6324, 0.1828], ["H", "4e", 0.0732, 0.6207, 0.8815], ["H", "4e", 0.1268, 0.2043, 0.2752], ["H", "4e", 0.288, 0.6934, 0.6361], ["H", "4e", 0.3542, 0.6253, 0.3552], ["H", "4e", 0.4694, 0.1333, 0.2938]], "relaxed_in": "r²SCAN+rVV10", "starting_structure": "a guess, made by putting other elements into another crystal's structure, and relaxing or resizing it with learned potentials"}, "ground_state": {"method": "r²SCAN+rVV10", "program": "dft", "energy_above_hull_meV_per_atom": 0, "magnetic_order": "none"}, "notes_on_the_results": {"notes": ["Without the coupling, neither edge is a threefold level that lies clear of the other bands, so no split-off energy is given."]}, "run_times": {"this_property": ["r²SCAN single point (42 atoms, 32 k-points): 23 s on 4 vCPUs (Intel Xeon).", "r²SCAN single point (42 atoms, 132 k-points): 18 s on 16 vCPUs (Intel Xeon).", "r²SCAN single point with band energies, 2 runs (42 atoms, 32 k-points): 12 s (bands at 35 k-points) and 16 s (bands at 86 k-points) on 16 vCPUs (Intel Xeon).", "r²SCAN+SOC single point with band energies (42 atoms, 32 k-points, with a search for the band edges over many further k-points): 22 s on 16 vCPUs (Intel Xeon).", "Together these used 20 vCPU-minutes."]}}